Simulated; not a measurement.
{"film": "amorphous In–Zn oxide (In:Zn = 5:1)", "defect": "one added O", "series": "Added O atoms in amorphous In–Zn oxide (In:Zn = 5:1), from site to site", "method": "Plane-wave PAW DFT in our DFT code, at the one k-point (¼, ¼, ¼) and at the film's own fixed lattice. r²SCAN found the structures, with the middle of a smooth cutoff at 330 eV in the searches and then at 540 eV. HSE06, DD-PBE0 and HISS are single points at those structures, at 510 eV. DD-PBE0 has 1/ε∞ = 0.244 of exact exchange, by the film's calculated ε∞, and HISS is a double range-separated hybrid. An even number of electrons was relaxed without spin, and then tested for a lower magnetic state in r²SCAN, but in the hybrids only at a peroxide's saddles with a narrow gap. \"HSE06, relaxed\" is no single point, but has each structure converged again in HSE06. At each charge DFT relaxed starting structures about the site. Where a first round of those gave a form of the wanted sort, with an even number of electrons, a learned potential proposed more. The lowest form of that sort was taken, which needn't be the lowest in the cell. Where hops were searched, it then settled, step by step, into any lower minimum that it reaches with its charge kept, either over less than 0.2 eV or, if that minimum is no hop away, by a way no higher than its lowest hop. The film wasn't annealed about it. At −2 the added O is an oxide ion like the rest, and is taken to be the one that is left over when all O are matched to the perfect film's sites by the least movement. At 0 two O are bonded, as a peroxide. The first starts lay within about 3.5 Å of the chosen O, and were followed wherever they relaxed to. The charge −1, which has one hole within 4.2 Å of the added O, was searched from their forms. A single hole counts as trapped if two atoms have at least 0.45 of its spin in r²SCAN, by Hirshfeld's moments. r²SCAN tends to spread a hole, and to distort the film too little about it. It may find none where a hybrid would, and the hybrids' single points may bind one too weakly. That, or a missed form, would make the correlation energy U too low. So a hole was also relaxed in HSE06 directly, with the metals pushed back from one O near the defect, and the spin set there. It began from r²SCAN's lowest minimum, or from the form with no hole, and r²SCAN's starts may include its result. In \"HSE06, relaxed\", levels and comparisons between sites take the lower of the two forms, unless that hole went over 4.2 Å away. Where it's over 0.1 eV the lower, those comparisons leave out the other methods' values that involve this charge, as a film's means always do. They leave out those values in every method where HSE06's hole didn't stay at the defect, and r²SCAN's lies over 0.2 eV above one that spread or went elsewhere. A formation energy has the Fermi level at the same method's conduction edge, counts O from ½O₂ at rest, and has Kumagai and Oba's correction for a charge's images. A level (q/q′) is the Fermi level at which those charges' lowest forms tie. Unless they say otherwise, levels are counted from the same method's conduction edge in the perfect cell, with its atoms at rest, so a positive one is in the band. The valence edge is that cell's highest filled level, and a level under it means that the holes would rather be in the band. Two charges' forms may lie at different places, and what is calculated from both then includes the energy of that move. The edges are from a 2×2×2 mesh through Γ. Electrons that spread over more than a quarter of the atoms are the band's, and give no value. Atoms' charges and spins, lengths and harmonic wavenumbers are r²SCAN's, the last with all but the defect's own atoms held. A free energy adds the ideal gases, those atoms' modes and an O₂'s spin states, less the chosen O's three modes for each O of the film that those atoms include or replace, and no other change in the film's vibrations or edges. To see whether the glass itself had relaxed, each of r²SCAN's forms was undone and relaxed, which can miss a gain. A form one hop away wasn't, and may include one. It's the end of a hop that was recorded, and others may end lower. In, Ga and Zn count as bonded to O, F or N within 2.65, 2.35 and 2.5 Å, and to Cl within 0.35 more. Two anions are bonded within 2.1 Å, or 2.3 with Cl. A metal's count of O leaves out an added O₂. Its bond to O is broken or made if it passes that length by 0.15 Å on both sides. Coordinates are in Å from the middle of the defect's anions, or from the O that has most of a lone hole, as are a form's distances to the chosen site and to other forms. The film's change leaves out any atom that is added or taken out, with its bonds.", "film's_making": "The film is modelled by 7 cubic, periodic and stoichiometric cells of 174 atoms, with no surface and no hydrogen of their own. A learned potential cooled each from a melt, at 30 K/ps from 1,900 to 700 K, at no pressure. Most compositions were cooled more slowly, but those like this one then tend to crystallise. 1 more of this film's cells was dropped for beginning to crystallise. r²SCAN relaxed the cells to zero pressure, though a cube keeps a shear stress of about 1 GPa, and aged them: it put a vacancy (neutral, and +2) or a proton at each O, or a hydride beside each metal atom, relaxed, undid that and relaxed again, and kept any form that was over 0.04 eV lower with no O–O or metal–metal bond. A wider search can still find lower ones. A sputtered or ALD film isn't made so, and its structure may differ.", "known_errors": "At 30 sites of ten such defects in three compositions, r²SCAN's search was repeated with up to twice the starts and other random shakes. Of their 55 forms, 51 kept their energy within 0.05 eV. The other four differed by 0.3 to 0.5 eV (20 to 35% of r²SCAN's mean gap), two each way, so a search can miss a lower form. In cells four times as large, relaxed again in r²SCAN at the lower cutoff and with no new search, 55 formation energies moved by 0.13 eV, and 39 levels by 0.12 (root mean squares; both about 9% of that gap). Those of charged added O, of two holes and of two trapped electrons moved by up to 0.5. At the same structures, 16 r²SCAN levels differed in VASP by 0.04 eV, and 47 formation energies by 0.08 (root mean squares; 3 and 6% of that gap). From each method's conduction edge, 27 two-electron levels of added O, and of N, F or Cl in an O's place, lay on average 0.60 eV higher in r²SCAN than in the RPA with G₀W₀'s edge, and 0.42 higher in HSE06 (20 and 14% of G₀W₀'s gap). DD-PBE0's and HISS's differed from the RPA's by 2 and 4% of it (root mean squares).", "lab_check": "No energy or level of this defect in an amorphous film was compared with a measurement, so those and their trends with composition are unchecked. We found no sound measured energy of a peroxide of In, Ga or Zn. In crystals, the enthalpies of making Li₂O₂, SrO₂ and BaO₂ from their metals' oxides and O₂ were compared with measured ones, at 298 K and with r²SCAN's harmonic modes. HSE06's were too high by 0.29 eV for each added O (a root mean square; 49% of their size), which misses our bar of 0.2 eV, DD-PBE0's by 49%, HISS's by 41% and r²SCAN's by 27%. HSE06's changes between metals were off by 17% of the measured changes, within our bar of 50%. HSE06's gap of amorphous InGaZnO₄ is 21% under measured ones, and DD-PBE0's and HISS's are 8 to 9% over.", "cell": {"atoms": "In60 Zn12 O102", "side_Å": 13.31, "film's_density_g/cm³": 6.63}, "site": "cell 2, site 88, an O that was chosen at random, apart from its cell's others", "cell's_gap_eV": {"r²SCAN": 0.89, "HSE06": 1.91, "DD-PBE0": 2.54, "HISS": 2.81, "HSE06, relaxed": 1.98}, "calculated_static_permittivity_in_the_correction": 15.4, "charges": [{"charge": "0", "starting_structures": "51", "it_is": "a peroxide ion", "bonds": ["O–O at 1.498 Å"], "its_anions": [{"atom": "O", "its_metals_(and_how_many_O_each_has)": "Zn at 1.95 Å (4 O), In at 2.36 Å (6 O)", "Bader_charge_e": -0.72}, {"atom": "O", "its_metals_(and_how_many_O_each_has)": "Zn at 2.12 Å (4 O), In at 2.15 Å (6 O)", "Bader_charge_e": -0.7}], "from_the_chosen_site_Å": 3.53, "film's_change": {"furthest_move": "O by 0.77 Å", "move_over_0.5_Å": "2 O", "bonds_broken": "1 Zn–O", "bonds_made": "1 In–O"}, "atoms_within_3.5_Å_xyz": "O -0.15 0.09 -0.73; O 0.15 -0.09 0.73; Zn -2.06 -0.27 -0.90; In -0.66 1.63 1.74; Zn -0.68 -1.26 2.29; In 0.36 -1.50 -2.40; O -2.74 1.24 1.00; O 2.36 -1.37 -1.64; O 2.52 1.93 0.30; In 1.04 2.96 -0.83; O -2.73 -1.75 0.15; O -0.75 3.17 0.16; In 3.11 0.50 -1.03; O -1.71 -1.39 -2.62; O 0.13 -3.26 -1.14; Zn -1.31 -3.20 0.34", "its_own_atoms'_wavenumbers_cm⁻¹": [835, 421, 398, 283, 262, 199], "formation_energy_eV": {"r²SCAN": 0.29, "HSE06": 0.46, "DD-PBE0": 0.45, "HISS": 0.36, "HSE06, relaxed": 0.46}, "to_add_for_a_free_energy_eV": {"against": "0.2 bar of O₂"}}, {"charge": "−1", "starting_structures": "16, of which 7 spread the hole over many atoms", "its_anions": [{"atom": "O", "its_metals_(and_how_many_O_each_has)": "Zn at 1.97 Å (4 O), Zn at 2.10 Å (5 O), In at 2.17 Å (5 O), In at 2.19 Å (6 O)", "Bader_charge_e": -1.3}], "atoms_with_at_least_0.1_of_the_hole's_spin": [{"atom": "O", "its_metals_(and_how_many_O_each_has)": "Zn at 1.97 Å (5 O), In at 2.18 Å (5 O), In at 2.20 Å (6 O)", "Bader_charge_e": -0.96, "spin": 0.56, "is_the_defect's_own_atom": false}, {"atom": "O", "its_metals_(and_how_many_O_each_has)": "In at 2.19 Å (5 O), Zn at 2.25 Å (5 O), In at 2.28 Å (6 O), In at 2.32 Å (6 O)", "Bader_charge_e": -1.16, "spin": 0.25, "from_the_first_Å": 2.49, "is_the_defect's_own_atom": false}, {"atom": "O", "its_metals_(and_how_many_O_each_has)": "In at 2.04 Å (5 O), In at 2.08 Å (6 O), In at 2.11 Å (5 O)", "Bader_charge_e": -1.2, "spin": 0.1, "from_the_first_Å": 2.63, "is_the_defect's_own_atom": false}], "from_the_chosen_site_Å": 2.48, "film's_change": {"furthest_move": "O by 1.65 Å", "move_over_0.5_Å": "20 O, 3 Zn and 3 In", "bonds_broken": "14 In–O and 3 Zn–O", "bonds_made": "11 In–O and 2 Zn–O"}, "atoms_within_3.5_Å_xyz": "O 0.00 0.00 0.00; Zn -1.09 0.86 -1.40; Zn 1.92 0.26 0.79; In 0.70 -1.37 -1.53; In -1.14 -1.59 0.99; O 0.47 -2.60 0.11; O 0.91 1.60 1.97; O -0.30 -0.08 -2.80; O -2.48 0.04 1.42; O 2.64 -0.63 -0.93; O -1.25 2.69 -0.79; In 0.21 3.10 0.67; O -0.68 -1.12 3.07; In -1.02 1.04 3.08; O -2.36 -2.39 -0.62; O -3.10 0.84 -1.20", "formation_energy_eV": {"r²SCAN": 0.09, "HSE06": 0.57, "DD-PBE0": 0.28, "HISS": 0.34, "HSE06, relaxed": 0.54}, "of_which_the_images'_correction_in_r²SCAN_eV": 0.03, "the_hole_as_it_relaxed_in_HSE06_directly,_with_that_method's_lengths_and_spins": {"its_anions": [{"atom": "O", "its_metals_(and_how_many_O_each_has)": "Zn at 1.97 Å (4 O), Zn at 2.09 Å (5 O), In at 2.16 Å (5 O), In at 2.19 Å (6 O)"}], "atoms_with_at_least_0.1_of_the_hole's_spin": [{"atom": "O", "its_metals_(and_how_many_O_each_has)": "Zn at 2.02 Å (5 O), In at 2.21 Å (5 O), In at 2.25 Å (6 O)", "spin": 0.73, "is_the_defect's_own_atom": false}, {"atom": "O", "its_metals_(and_how_many_O_each_has)": "In at 2.19 Å (5 O), Zn at 2.19 Å (5 O), In at 2.26 Å (6 O), In at 2.30 Å (6 O)", "spin": 0.15, "from_the_first_Å": 2.51, "is_the_defect's_own_atom": false}], "from_the_chosen_site_Å": 2.5, "from_the_other_charges'_forms_Å": {"0": 4.9, "−2": 0.1}, "film's_change": {"furthest_move": "O by 1.64 Å", "move_over_0.5_Å": "21 O, 3 Zn and 4 In", "bonds_broken": "15 In–O and 3 Zn–O", "bonds_made": "11 In–O and 2 Zn–O"}, "formation_energy_eV": {"HSE06, relaxed": 0.54}}}, {"charge": "−2", "starting_structures": "39", "it_is": "an oxide ion", "its_anions": [{"atom": "O", "its_metals_(and_how_many_O_each_has)": "Zn at 1.98 Å (4 O), Zn at 2.14 Å (5 O), In at 2.18 Å (5 O), In at 2.21 Å (6 O)", "Bader_charge_e": -1.3}], "from_the_chosen_site_Å": 2.55, "film's_change": {"furthest_move": "O by 1.67 Å", "move_over_0.5_Å": "17 O, 2 Zn and 3 In", "bonds_broken": "11 In–O and 3 Zn–O", "bonds_made": "12 In–O and 2 Zn–O"}, "atoms_within_3.5_Å_xyz": "O 0.00 0.00 0.00; Zn -1.11 0.82 -1.42; Zn 1.95 0.27 0.85; In 0.71 -1.37 -1.54; In -1.16 -1.63 0.95; O 0.42 -2.66 0.04; O 0.91 1.69 1.96; O -0.32 -0.11 -2.83; O -2.50 0.01 1.36; O 2.64 -0.63 -0.95; O -1.27 2.66 -0.85; In 0.22 3.06 0.55; O -0.71 -1.18 3.03; In -1.04 1.00 3.01; O -3.11 0.82 -1.26; O -2.40 -2.43 -0.66", "its_own_atoms'_wavenumbers_cm⁻¹": [463, 422, 373], "formation_energy_eV": {"r²SCAN": -0.49, "HSE06": -0.4, "DD-PBE0": -0.98, "HISS": -1.18, "HSE06, relaxed": -0.45}, "of_which_the_images'_correction_in_r²SCAN_eV": 0.2, "to_add_for_a_free_energy_eV": {"against": "0.2 bar of O₂"}}], "between_the_charges'_forms_in_r²SCAN_Å": {"0 and −1": 4.9, "0 and −2": 4.9, "−1 and −2": 0.1}, "levels_from_the_conduction_edge_eV": {"(0/−2)": {"r²SCAN": -0.39, "HSE06": -0.43, "DD-PBE0": -0.72, "HISS": -0.77, "HSE06, relaxed": -0.45}, "(0/−1)": {"r²SCAN": -0.2, "HSE06": 0.11, "DD-PBE0": -0.17, "HISS": -0.02, "HSE06, relaxed": 0.08}, "(−1/−2)": {"r²SCAN": -0.58, "HSE06": -0.98, "DD-PBE0": -1.26, "HISS": -1.53, "HSE06, relaxed": -0.98}}, "those_levels_over_the_valence_edge_eV": {"(0/−2)": {"r²SCAN": 0.5, "HSE06": 1.48, "DD-PBE0": 1.82, "HISS": 2.04, "HSE06, relaxed": 1.53}, "(0/−1)": {"r²SCAN": 0.69, "HSE06": 2.02, "DD-PBE0": 2.37, "HISS": 2.8, "HSE06, relaxed": 2.06}, "(−1/−2)": {"r²SCAN": 0.32, "HSE06": 0.94, "DD-PBE0": 1.28, "HISS": 1.29, "HSE06, relaxed": 1.0}}, "correlation_energy_U,_the_second_electron's_level_less_the_first's_eV": {"r²SCAN": -0.37, "HSE06": -1.09, "DD-PBE0": -1.08, "HISS": -1.51, "HSE06, relaxed": -1.06}, "stablest_of_these_charges_at_the_conduction_edge,_before_any_hop": {"r²SCAN": "−2", "HSE06": "−2", "DD-PBE0": "−2", "HISS": "−2", "HSE06, relaxed": "−2"}, "those_methods_agree_on_it": true, "notes": ["At charge −2, this is the form into which it settled while its hops were searched, 0.18 eV under the first search's lowest in r²SCAN.", "At charge −1, the film doesn't go back once the defect is undone, but in r²SCAN stays 0.24 eV over where it began.", "At charge −2, the film doesn't go back once the defect is undone, but in r²SCAN stays 0.24 eV over where it began."], "note_on_the_runs": "A run of rough relaxations has up to four, with the time of all and the steps of the longest.", "run_times": ["rough r²SCAN relaxations of a search, in our DFT code, 49 runs (174 to 175 atoms): 197 to 1,962 s each on 4 vCPUs (AMD EPYC, Intel Xeon).", "relaxations with a learned potential, and not DFT, 2 runs (175 atoms): 7 s each on one shared H100.", "r²SCAN relaxation and single point, in our DFT code, 11 runs (174 to 175 atoms): 198 to 801 s each on 8 vCPUs (AMD EPYC, AMD EPYC 9755, Intel Xeon).", "single points in HSE06, DD-PBE0, HISS, with the search for lower states, in our DFT code, 5 runs (175 atoms): 41 to 161 s each on one H100.", "HSE06 relaxation and single point, in our DFT code, 7 runs (175 atoms): 22 to 85 s each on one H100.", "r²SCAN force constants by finite differences, in our DFT code, 4 runs (174 to 175 atoms): 210 to 801 s each on 8 vCPUs (AMD EPYC, AMD EPYC 9755).", "the molecule O₂ in each method, in our DFT code (2 atoms): 76 s on one H200.", "rough r²SCAN relaxations of a search, in our DFT code (174 atoms): 39 s on 8 vCPUs (AMD EPYC).", "single points in HSE06, DD-PBE0, HISS, with the search for lower states, in our DFT code (174 atoms): 1,539 s on 16 vCPUs (Intel Xeon).", "HSE06 relaxation and single point, in our DFT code (174 atoms): 1,966 s on 16 vCPUs (Intel Xeon).", "single points in r²SCAN, HSE06, DD-PBE0, HISS, with the search for lower states, in our DFT code (174 atoms): 3,506 s on 32 vCPUs (AMD EPYC).", "single points in HSE06, with the search for lower states, in our DFT code (174 atoms): 49 s on one H100."]}